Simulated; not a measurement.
{"formula": "V6O7F5", "space_group": "P1", "property": "Bader charges", "method": {"name": "r²SCAN+U (U = 1 eV on V), with Bader's analysis of the density", "program": "our DFT code", "known_error": "In our tests on over 100 crystals, our DFT code's and VASP's mean charges of an element differed by 0.01 e in the median, and by about 0.3 e at most, in perchlorates, where our DFT code's match a calculation with all the electrons."}, "notes": ["Sites are numbered by element in the order of the structure's list, and are given only where an element's atoms differ by 0.05 e or more.", "A Bader charge is not an oxidation state: in a salt it's usually smaller, and in an alloy it also counts how the atoms share the space.", "Our own script averages the atoms' charges, and gives any maximum of the density on a bond between two like atoms of a non-metal or metalloid to those atoms.", "The remaining notes are on the crystal's structure and ground state.", "In our tests on oxides, the gap in r²SCAN with a U missed measured ones by 0.5 eV on average, and was about as often too wide as too narrow.", "r²SCAN+U can choose the wrong magnetic order, or give one to a crystal that really has none."], "structure": {"cell": {"a": 5.509, "b": 5.522, "c": 7.25, "alpha": 71.71, "beta": 72.5, "gamma": 72}, "sites": [["V", "1a", 0, 0, 0], ["V", "1a", 0.0015, 0.9331, 0.4779], ["V", "1a", 0.29, 0.35, 0.1663], ["V", "1a", 0.2903, 0.3089, 0.6768], ["V", "1a", 0.6447, 0.6581, 0.8332], ["V", "1a", 0.6515, 0.6458, 0.3212], ["O", "1a", 0.0793, 0.0862, 0.206], ["O", "1a", 0.2831, 0.6707, 0.4994], ["O", "1a", 0.3614, 0.9591, 0.8282], ["O", "1a", 0.5402, 0.5441, 0.1319], ["O", "1a", 0.7514, 0.7545, 0.5264], ["O", "1a", 0.9444, 0.3513, 0.8297], ["O", "1a", 0.9978, 0.6375, 0.1569], ["F", "1a", 0.1975, 0.2091, 0.4675], ["F", "1a", 0.403, 0.4282, 0.8658], ["F", "1a", 0.6045, 0.0263, 0.1562], ["F", "1a", 0.6842, 0.2693, 0.5039], ["F", "1a", 0.8943, 0.8878, 0.7863]], "relaxed_in": "r²SCAN+U (U = 1 eV on V)", "starting_structure": "a calculated one from the Materials Project"}, "values": {"mean_charges_e": {"V": 2.03, "O": -1.19, "F": -0.78}, "charges_of_unlike_sites_e": {"V1": 2.01, "V2": 2.16, "V3": 2.0, "V4": 2.01, "V5": 2.0, "V6": 2.02}, "mean_basin_volumes_Å3": {"V": 7.9, "O": 12.6, "F": 11.6}}, "ground_state": {"method": "r²SCAN+U", "program": "our DFT code", "energy_above_hull_meV_per_atom": 28, "magnetic_order": "ferromagnetic"}, "run_times": {"this_property": ["Our DFT code, r²SCAN+U single point with Bader charges (18 atoms, 224 k-points, spin-polarised): 79 s on 16 vCPUs (AMD EPYC)."]}}